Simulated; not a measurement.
{"formula": "La8Ru2C", "space_group": "C2/m", "property": "plasma frequency and Fermi velocity", "method": {"name": "r²SCAN", "program": "The DFT code and BoltzTraP2 26.3.1", "known_error": "In our tests on 28 metals, its plasma frequencies missed the measured ones by 13% in the median and were mostly too high, most of all in the magnets Fe and FeSn, at 1.7 and 2.6 times the measured."}, "notes": ["BoltzTraP2 interpolated the bands from 3746 irreducible k-points. The sums over the Fermi surface are at 300 K, without spin–orbit coupling. The plasma frequency is Drude's, unscreened. All electrons are taken to have one mean free path λ, which isn't calculated. Correlations that make electrons heavier are left out.", "These are the figures of the magnetic order that is given, and can change much with that order."], "caution": "The crystal's structure or ground state is in some doubt; see the notes after the results.", "values": {"plasma_frequency_eV": 1.99, "rms_fermi_velocity_1e5_m_per_s": 2.26, "resistivity_times_mean_free_path_1e-16_ohm_m2": 30.7, "lowest_plasma_frequency_eV": 1.62, "highest_plasma_frequency_eV": 2.52, "resistivity_times_mean_free_path_along_best_axis_1e-16_ohm_m2": 19.9, "resistivity_times_mean_free_path_along_worst_axis_1e-16_ohm_m2": 43.3, "spin_polarisation_of_current_percent": -13}, "structure": {"cell": {"a": 19.327, "b": 3.877, "c": 9.06, "beta": 91.41}, "sites": [["La", "4i", 0.1009, 0, 0.5382], ["La", "4i", 0.1358, 0, 0.9554], ["La", "4i", 0.2728, 0, 0.6685], ["La", "4i", 0.4838, 0, 0.8045], ["Ru", "4i", 0.3469, 0, 0.2849], ["C", "2a", 0, 0, 0]], "relaxed_in": "r²SCAN", "starting_structure": "a calculated one from the Alexandria database"}, "ground_state": {"method": "r²SCAN", "program": "dft", "energy_above_hull_meV_per_atom": 87, "magnetic_order": "ferromagnetic"}, "notes_on_the_results": {"notes": ["The plasma frequency is 2.52 eV along b, 1.70 at 22° from c and 1.62 at 2° from [101], with a root mean square of 1.99.", "The resistivity times λ is 19.9 × 10⁻¹⁶ Ω m² along b, 40.8 at 20° from [10−1] and 43.3 at 20° from [101], with a harmonic mean of 30.7.", "The mean plasma frequency is 1.31 eV for the majority spin and 1.50 eV for the minority spin, which add in squares. In these sums the two spins have 0.36 and 0.56 states per eV and atom, with root-mean-square velocities of 2.38 and 2.18 × 10⁵ m/s. With one relaxation time, the current's spin polarisation is 13%, in favour of the minority spin.", "The remaining notes are on the crystal's structure and ground state.", "Started from a learned potential's guess instead, DFT relaxes the crystal into another form, with space group C2/m and 31.74 Å³ per atom, which is 14 meV per atom lower, and which the energy above the hull doesn't count.", "DFT often gives a metal weak moments that the real one lacks, so this one's may not be real."]}, "run_times": {"this_property": ["r²SCAN single point with band energies, 14 runs (11 atoms, 270 k-points, spin-polarised): from 79 s (bands at 176 k-points) to 3.0 min (bands at 639 k-points) on 16 vCPUs, summing to 30 min.", "BoltzTraP2, band interpolation and Boltzmann transport, 4 runs (11 atoms, 16 bands): from 3 s (69 irreducible k-points) to 11 s (1,278 irreducible k-points) on 4 vCPUs (Intel Xeon), summing to 22 s.", "BoltzTraP2, band interpolation and Boltzmann transport (11 atoms, 16 bands, 3,746 irreducible k-points): 37 s on 32 vCPUs (Intel Xeon).", "Together these used 8.4 vCPU-hours."]}}